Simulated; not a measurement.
{"kind": "a ferroelectric domain wall's energy and its barrier to moving", "material": "ZnO", "phase": "wurtzite (P6₃mc), whose non-polar parent has flat hexagonal layers. That phase is assumed, and needn't be the stable one, nor switch in practice", "condition": "a bulk crystal strained across its polar axis, by −2% in both directions, with c relaxed, as in a film", "wall": "180° wall on (11-20), the armchair inversion boundary", "method": "Plane-wave PAW DFT at 0 K, with no applied field and no zero-point energy, in our DFT code, whose builds are named with the runs below. The main method is r²SCAN+rVV10, on whose forces the structures were relaxed. The periodic cell has 60 sites and two walls, and is 24 Å long. Its first two vectors are the single domain's, and its third was free, under that domain's own stress, so that the energies are enthalpies. The two domains were joined at a plane and relaxed, from 3 starts. The learned potential PET-MAD then relaxed 15 shaken or shifted copies of one wall, and found no other low form that passed our tests. The step is a climbing elastic band of 7 images, on which one wall moves by 1.58 Å to its next like place, everywhere at once. PET-MAD relaxed 4 starting paths, and DFT 1 of them, with steps that the potential proposed. All that was done again in r²SCAN and PBEsol, each from its own relaxed crystal. The values in LDA and HSE06 are single points on the main method's structures, stretched to each one's own lattice, which tend to agree better than separate relaxations would. Our DFT code's energies are on a 4×4×1 k-mesh through Γ, where the relaxations had it shifted, at a cutoff of 540 eV (510 in HSE06). Its search for lower electronic states was on for each of those points, which were closed shells, without spin. A real wall moves far more easily, by small nuclei and with the help of heat.", "numerical_checks": "In a few early wurtzites and PbTiO₃, VASP's wall energies and barriers on the same structures lay within 3% of these. In 19 walls a search three times as wide changed no energy by over 0.1%, and lowered no barrier by over 3.4 mJ/m² (7%). In short cells of 17 wurtzites and PbTiO₃ the RPA's wall energies lay 3 to 14% over r²SCAN's, and its barriers within 9%. In AgI, CuI and CuBr its energies were 25 to 290% higher, and its barriers up to 41%. In nine fluorites its energies lay within 3%, but for the Pbca wall's, which were about 10 mJ/m² (35 to 71%) lower, and its barriers were up to 54% higher. In longer cells GaN's values moved by under 1%, and the energy and barrier of PbTiO₃'s 90° wall by 1.5 and 11%.", "series": ["The 180° wall on (11-20), the armchair inversion boundary, in bulk ZnO that is strained across its polar axis, changing the biaxial strain"], "lab_check": "No measured barrier or binding energy was found, nor any directly measured wall energy, so those are unchecked. The main method met five of six marks on walls' structure and gap, which were set beforehand. At GaN's (10-10) wall one domain's Ga layers lie 7.5 pm along c from the other's N layers, against a measured 8 ± 1 (7% less), and the wall expands by 4.7 pm, against 0 ± 4, which is the miss (1.7% of the planes' spacing; Labat et al., doi:10.1021/acsnano.5b03857). That plane is lower than (11-20), as is seen. The gap there is unchanged within 0.4%, where luminescence suggests a fall of 0.55% (arXiv:1607.04036). That met its mark only barely, so small changes of a gap shouldn't be trusted. In GaN with 31% Sc, the steps between facing columns are 2% larger for the metals, and 15% smaller for N, than those imaged in a film that its authors modelled at that share (arXiv:2312.08645).", "wall_energy_mJ_per_m2": {"r²SCAN+rVV10": 244.5, "r²SCAN": 220.3, "PBEsol": 211.7, "LDA": 246.1, "HSE06": 190.5}, "barrier_to_one_step_mJ_per_m2": {"r²SCAN+rVV10": 176.3, "r²SCAN": 171.8, "PBEsol": 170.3, "LDA": 190.1, "HSE06": 169.2}, "agreement": "The methods agree on the sign of the wall's energy, and span 23% of the largest value. The methods agree on the sign of the barrier, and span 11% of the largest value.", "frame": "The wall lies in the xy plane, with the domain A above it and B below, and a step moves it upwards, so that B grows. From the non-polar parent, A's cations are shifted against its anions towards +x, and B's towards −x, and at a 90° wall both towards +z as well. A row is a line of atoms along x.", "in_r²SCAN+rVV10": {"single_domain": {"lattice_Å": {"a": 3.161, "c": 5.303}, "tensile_stress_GPa": {"a": -4.5, "c": 0.0}, "change_of_polarisation_as_the_wall_passes_by_Berry_phases_µC_per_cm2": 188.6}, "expansion_across_the_wall_pm": 9, "offset_of_A's_cation_lattice_from_B's_along_x_and_y_pm": [76, 0], "rows_across_the_wall": {"columns": "element, height above the wall (Å), shift along x (Å) from the middle of its three anions in the basal plane and the two along c", "rows": ["Zn -5.5 -0.695", "Zn -5.5 -0.695", "Zn -4.0 -0.697", "Zn -4.0 -0.697", "Zn -2.4 -0.694", "Zn -2.4 -0.694", "Zn -0.8 -0.520", "Zn -0.8 -0.521", "Zn 0.8 0.521", "Zn 0.8 0.520", "Zn 2.4 0.694", "Zn 2.4 0.694", "Zn 4.0 0.697", "Zn 4.0 0.697", "Zn 5.5 0.695", "Zn 5.5 0.695"]}, "bonds_and_charges": {"about": "An ion's neighbours are the counter-ions within 1.27 times the mean of its three shortest bonds.", "in_a_domain": {"Zn": {"ions_by_number_of_neighbours": {"4": 2}, "shortest_mean_longest_bond_Å": [1.953, 1.954, 1.957], "least_and_most_Bader_charge": [1.29, 1.29]}, "O": {"least_and_most_Bader_charge": [-1.29, -1.29]}}, "within_2.9_Å_of_the_wall": {"Zn": {"ions_by_number_of_neighbours": {"4": 8}, "shortest_mean_longest_bond_Å": [1.915, 1.951, 2.012], "least_and_most_Bader_charge": [1.29, 1.29]}, "O": {"least_and_most_Bader_charge": [-1.3, -1.29]}}, "the_same_at_the_top_of_the_step": {"Zn": {"ions_by_number_of_neighbours": {"3": 1, "4": 5}, "shortest_mean_longest_bond_Å": [1.899, 1.945, 2.104], "least_and_most_Bader_charge": [1.28, 1.3]}, "O": {"least_and_most_Bader_charge": [-1.3, -1.29]}}}, "step": {"wall's_area_in_the_cell_Å2": 29.0, "images'_energies_meV": [0, 114, 269, 320, 285, 320, 269, 114, 0], "share_of_the_step's_dipole_by_formal_charges": [0.0, 0.12, 0.24, 0.35, 0.5, 0.65, 0.76, 0.88, 1.0], "furthest_move": "Zn, by 0.68 Å", "order": "The cell's 2 moving rows go one after another.", "field_that_would_tilt_every_image_below_the_start_to_first_order_MV_per_cm": 21.0}}, "in_r²SCAN": {"lattice_Å": {"a": 3.171, "c": 5.315}, "tensile_stress_GPa": {"a": -4.6, "c": 0.0}, "change_of_polarisation_as_the_wall_passes_by_Berry_phases_µC_per_cm2": 186.8}, "in_PBEsol": {"lattice_Å": {"a": 3.165, "c": 5.317}, "tensile_stress_GPa": {"a": -4.4, "c": 0.0}, "change_of_polarisation_as_the_wall_passes_by_Berry_phases_µC_per_cm2": 188.1}, "band_edges": {"about": "On the k-mesh, with the potentials lined up in the middles of the domains.", "r²SCAN+rVV10": {"gap_of_a_single_domain_eV": 1.186, "gap_of_the_cell_with_walls_eV": 1.186, "shifts_of_its_valence_and_conduction_edges_eV": [0.04, 0.04]}, "HSE06": {"gap_of_a_single_domain_eV": 2.512, "gap_of_the_cell_with_walls_eV": 2.526, "shifts_of_its_valence_and_conduction_edges_eV": [0.03, 0.05]}}, "structure_in_r²SCAN+rVV10": {"about": "The atoms within 5.5 Å of the plane where the domains were joined, in Å.", "cell": [[5.303, 0.0, 0.0], [0.0, 5.476, 0.0], [-0.001, 2.738, 23.895]], "atoms": ["Zn -0.387 1.737 -3.995", "Zn 2.265 3.558 -3.995", "O 0.310 3.561 -3.993", "O 2.961 1.734 -3.993", "Zn -0.383 4.476 -2.408", "Zn 2.269 0.819 -2.408", "O 0.315 0.820 -2.416", "O 2.967 4.475 -2.416", "Zn -0.339 1.753 -0.853", "Zn 2.313 3.541 -0.853", "O 0.301 3.559 -0.847", "O 2.953 1.736 -0.847", "Zn 0.331 4.491 0.863", "Zn 2.982 0.803 0.863", "O -0.309 0.821 0.857", "O 2.342 4.474 0.857", "Zn 0.375 1.738 2.418", "Zn 3.027 3.557 2.418", "O -0.323 3.558 2.426", "O 2.329 1.737 2.426", "Zn 0.379 4.475 4.005", "Zn 3.030 0.820 4.005", "O -0.318 0.823 4.003", "O 2.334 4.471 4.003"]}, "run_times": ["r²SCAN+rVV10 relaxation of the unit cell in our DFT code, with starts or steps proposed by the learned potential PET-MAD, and its Berry phases, 2 runs (4 atoms): 22 to 23 s each on 8 vCPUs (AMD EPYC).", "r²SCAN+rVV10 relaxations and elastic bands of a clean wall in our DFT code, with starts or steps proposed by the learned potential PET-MAD (60 atoms): 493 s on 8 vCPUs (AMD EPYC).", "r²SCAN+rVV10 single points in our DFT code, with a search for lower electronic states (60 atoms): 67 s on 8 vCPUs (AMD EPYC).", "LDA relaxation of the unit cell in our DFT code, with starts or steps proposed by the learned potential PET-MAD, and its Berry phases, 2 runs (4 atoms): 22 to 37 s each on 8 vCPUs (AMD EPYC).", "LDA single points in our DFT code, with a search for lower electronic states (60 atoms): 44 s on 8 vCPUs (AMD EPYC).", "HSE06 relaxation of the unit cell in our DFT code, with starts or steps proposed by the learned potential PET-MAD, 2 runs (4 atoms): 25 to 33 s each on 8 vCPUs (AMD EPYC).", "HSE06 single points in our DFT code, with a search for lower electronic states (60 atoms): 37 s on one H200.", "r²SCAN relaxation of the unit cell in our DFT code, with starts or steps proposed by the learned potential PET-MAD, and its Berry phases, 2 runs (4 atoms): 21 to 23 s each on 8 vCPUs (AMD EPYC).", "r²SCAN relaxations and elastic bands of a clean wall in our DFT code, with starts or steps proposed by the learned potential PET-MAD (60 atoms): 783 s on 8 vCPUs (AMD EPYC).", "r²SCAN single points in our DFT code, with a search for lower electronic states (60 atoms): 58 s on 8 vCPUs (AMD EPYC).", "PBEsol relaxation of the unit cell in our DFT code, with starts or steps proposed by the learned potential PET-MAD, and its Berry phases, 2 runs (4 atoms): 19 to 34 s each on 8 vCPUs (AMD EPYC).", "PBEsol relaxations and elastic bands of a clean wall in our DFT code, with starts or steps proposed by the learned potential PET-MAD (60 atoms): 438 s on 8 vCPUs (AMD EPYC).", "PBEsol single points in our DFT code, with a search for lower electronic states (60 atoms): 48 s on 8 vCPUs (AMD EPYC)."]}